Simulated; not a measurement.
{"formula": "PtSnTe", "space_group": "Pca2_1", "property": "point defect", "of": {"defect": "interstitial H"}, "method": {"name": "HSE06 supercell at one k-point, with the atoms held where r²SCAN left them after a search in PBEsol, and corrected for its size", "program": "VASP 6.6.1, with our DFT code for the band gap and the permittivities, and pydefect 0.10.1 for the correction", "known_error": "Hydrogen's levels were 0.09 eV from measured ones on average in eight semiconductors; those tests had no host whose gap r²SCAN closes."}, "notes": ["This method can miss carriers that trap themselves on low-spin Co in its oxides, so it may miss one on Pt here, and a shallow level may in truth be deep.", "A shallow level's depth isn't the hybrid's own, since the model takes its mass and permittivity from the study in r²SCAN."], "caution": "Some of these results are doubtful; see the notes after them.", "structure": {"cell": {"a": 6.542, "b": 6.567, "c": 6.528}, "sites": [["Pt", "4a", 0.0043, 0.2452, 0], ["Sn", "4a", 0.1286, 0.1189, 0.37], ["Te", "4a", 0.1247, 0.6287, 0.1229]], "relaxed_in": "r²SCAN", "starting_structure": "a calculated one from the Materials Cloud three-dimensional crystals database, as copied in the data set Massive Atomic Diversity"}, "values": {"host_band_gap_eV": 0.17, "stable_charges": [1, 0], "transition_levels": [{"charges": "+1/0", "above_valence_band_eV": 0.17, "below_conduction_band_eV": 0.0, "kind": "shallow donor"}]}, "ground_state": {"method": "r²SCAN", "program": "our DFT code", "energy_above_hull_meV_per_atom": 0, "magnetic_order": "none"}, "notes_on_the_results": {"notes": ["Charges from +1 to −1 were calculated, in a supercell of 48 atoms whose images lie 11.3 Å apart. There, at one mean-value k-point, away from Γ, VASP relaxed twelve defect structures with PBEsol, and then, with r²SCAN, the best at each charge that the defect held. A relaxation stops, often at its first step in the second functional, once it is predicted to gain under 4 meV more in the first or 8 meV in the second, and that gain is counted. One that runs out of steps may have up to 50 meV left. The size correction (after Kumagai and Oba) uses a static permittivity of 29 to 30 by axis, from our DFT code's perturbation theory with r²SCAN. That functional gives this crystal a direct gap of only 0.25 eV, so the permittivity is a rough one, from a coarse k-mesh that avoids the points of high symmetry.", "VASP then ran HSE06 on two of the defect's structures and on the perfect cell, with the atoms held. Those are the states that were stable in r²SCAN or might become so, and the hybrid hasn't tested any other charge. The valence-band top is the perfect cell's highest level, moved by r²SCAN's step from its k-point to the true top, and the gap of 0.2 eV is HSE06's by our DFT code. Spin–orbit coupling is left out, and may narrow that gap by up to a few tenths of an eV.", "As the Fermi level rises through the gap, the defect's charge goes from +1 to 0. (+1/0) is shallow: no deeper state of its electron was found, and a hydrogen-like model with a calculated band mass of 0.41 free-electron masses binds it by under 0.01 eV. No negative state was found to be stable in the gap.", "Counting from the valence-band top, the study from r²SCAN's energies, in the same gap, has (+1/0) shallow, under 0.01 eV from the conduction-band bottom by a hydrogen-like model.", "At a charge of +1, it has 1 Pt at 1.58 Å.", "In HSE06 some of the charge is in a band at a charge of 0, so that state is left out.", "These further numbers aren't settled. A state at a charge of 0 isn't counted, since some of the charge is in a band. If it is counted, then by HSE06's own states, at +1 and 0, (+1/0) lies 0.37 eV inside the conduction band. The energy of so spread an electron depends on the cell. At its one k-point, the perfect crystal's lowest empty level lies 0.63 eV above the conduction-band bottom, and the electron gains up to 0.12 eV by exchange with itself.", "Only its likeliest places were calculated, so a lower one may have been missed. With so narrow a gap in r²SCAN the bands are far from parabolic, so the band mass is rough, and so is a shallow level's depth. Only the nearest neighbours are listed, so longer bonds may be left out.", "Another form of this crystal is 4 meV per atom lower, so this one may be unstable to a distortion that this supercell can't hold.", "The remaining notes are on the crystal's structure and ground state.", "Without spin–orbit coupling, a narrow gap in r²SCAN of a compound of Sb, Te, Hg or Tl can be too wide as well as too narrow."]}, "run_times": {"this_property": ["Our DFT code, r²SCAN single point (12 atoms, 36 k-points): 12 s on 4 vCPUs (AMD EPYC).", "Our DFT code, HSE06 single point with band energies, 3 runs (12 atoms, 54 k-points): from 5.0 min (bands at 6 k-points) to 7.9 min (bands at 9 k-points) on 16 vCPUs (Intel Xeon), summing to 20 min.", "Our DFT code, HSE06 single point (12 atoms, 54 k-points): 2.0 min on 16 vCPUs (Intel Xeon).", "Our DFT code, r²SCAN single point with band energies (12 atoms, 5×5×5 k-mesh, bands at 4 k-points): 37 s on 4 vCPUs (Intel Xeon).", "Our DFT code, r²SCAN DFPT permittivity and Born charges with their ground state (12 atoms, 36 k-points): 6.2 min on 16 vCPUs (Intel Xeon).", "Our DFT code, r²SCAN DFPT Γ-point phonons with their ground state (12 atoms, 36 k-points): 28 min on 16 vCPUs (Intel Xeon).", "pydefect, finite-size charge corrections, 13 runs: 1 to 3 s each on 4 vCPUs, summing to 27 s.", "Its runs, timed or not, include those on the perfect crystal, and the semilocal search for the defect's structures."]}}